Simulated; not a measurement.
{"formula": "KLiPaCl6", "space_group": "P-31c", "property": "magnetic ordering temperature, exchange couplings and magnons", "method": {"name": "r²SCAN+rVV10 fit to collinear orders' energies, with a classical Monte Carlo", "program": "The DFT code and UppASD 6.0.2", "known_error": "Our tests had too few crystals with such spins to give its error."}, "notes": ["These values belong to the calculated collinear order, which may well not be the real one, and another order would have others.", "The couplings are from the energies of collinear orders, with the relaxed crystal held. 9 runs were made, in cells of up to 36 atoms. The k-meshes have 8 to 32 points.", "The Curie–Weiss temperature is much rougher than an ordering temperature, and can have the wrong sign where couplings compete.", "With the same couplings, quantum spins S would have mean-field and Curie–Weiss temperatures (S + 1)/S times as large as these classical ones.", "The remaining notes are on the crystal's structure and ground state.", "Few compounds of Pa have been made, so a missing competing phase is likelier than usual.", "A partly filled 5f shell has several states in r²SCAN, and a calculation can end in one that is up to 0.1 eV per atom above the lowest, with another gap and another ranking of the magnetic orders.", "r²SCAN puts the filled 5f levels of protactinium too high and the empty ones too low, so the real gap may be much wider than r²SCAN's, as it was by 1.5 to 2 eV in our tests of three dioxides.", "With spin–orbit coupling a gap in r²SCAN+rVV10 is usually too narrow, so it needn't be nearer the real one than the gap without.", "r²SCAN+rVV10 can choose the wrong magnetic order, or give one to a crystal that really has none."], "caution": "Some of these results are doubtful; see the notes after them.", "values": {"curie_temperature_K": null}, "structure": {"cell": {"a": 6.745, "c": 13.331}, "sites": [["K", "2b", 0, 0, 0], ["Li", "2c", "1/3", "2/3", 0.25], ["Pa", "2d", "2/3", "1/3", 0.25], ["Cl", "12i", 0.0083, 0.3702, 0.1378]], "relaxed_in": "r²SCAN+rVV10", "starting_structure": "a calculated one from the Alexandria database"}, "ground_state": {"method": "r²SCAN+rVV10", "program": "dft", "energy_above_hull_meV_per_atom": 10, "magnetic_order": "ferromagnetic", "kind_of_order_is_decided_in_this_method": false}, "notes_on_the_results": {"notes": ["Because of the f moments of Pa, none of the figures below is given as a value.", "They are fitted to E = −Σ J e·e over pairs of unit vectors, so a positive J favours parallel spins. There are 2 couplings, out to 7.7 Å, which take in those of longer bonds. The fit misses the energies by 0.00 meV per spin, where those energies span 0.06 meV per spin. The spins are Pa 1.0 μB, by the orders' net moments. Spin–orbit coupling is left out, and the functional describes the f moments of Pa badly, so what follows may be far from the truth.", "The chief couplings in meV, each with the first atom's number of such neighbours: Pa–Pa +0.01 (6 at 6.74 Å), 0.00 (6 at 7.72 Å).", "All of one atom's couplings add up to: Pa +0.09 meV.", "In the model this order is stable against every small turn, so no spiral, canting or other order lies lower.", "In a classical Monte Carlo (UppASD) it orders at 0.25 K, against 0.36 K in mean field. The Curie–Weiss temperature is +0.36 K for these classical spins.", "Magnons, by UppASD's linear spin-wave theory without anisotropy: their band is 0.27 meV wide, and the stiffness D of ħω = Dq² is 1.2 meV Å², the geometric mean of three principal values that run from 0.43 to 2.0. That is an exchange stiffness A of 0.00 pJ/m.", "The remaining notes are on the crystal's structure and ground state.", "The ground state's moments on protactinium are the spins alone, without the orbital moments that spin–orbit coupling brings. The real moments on protactinium, and their order, may be quite different, or they may vanish.", "The magnetic order is undecided, since the lowest states are too close to rank with confidence."]}, "run_times": {"this_property": ["r²SCAN+rVV10 single point, 2 runs (18 atoms, 32 k-points, spin-polarised): 57 to 69 s each on 4 vCPUs (Intel Xeon).", "r²SCAN+rVV10 single point, 7 runs (36 atoms, spin-polarised): from 14 s (16 k-points) to 34 s (12 k-points) on 16 vCPUs, summing to 3.0 min.", "UppASD, classical Heisenberg Monte Carlo temperature scan with the model's ground state and spin waves (2 spins and 12 couplings per cell, supercells of some thousands of spins): 18 s on 16 vCPUs (AMD EPYC).", "Together these used 61 vCPU-minutes."]}}